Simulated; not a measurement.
{"formula": "BaCaCuAl", "space_group": "R3m", "property": "optical response and colour of a metal", "method": {"name": "r²SCAN+rVV10", "program": "dft", "known_error": "In our tests on 21 metals, its reflectance near 633 nm missed the measured one by 4 percentage points in the median, but by 19 to 28 in copper, TiN and AuAl₂, and in an earlier test by 38 in VN."}, "notes": ["The spectrum is that of independent particles, without local fields or spin–orbit coupling. The free electrons' damping isn't calculated, but taken as 0.1 eV. The transitions between bands are smeared by 0.1 eV, and their lifetimes, which would smooth peaks and dips, are left out.", "A reflectance is a flat surface's at normal incidence, and the colour is that of its mirror reflection in daylight. They and ε are means over polarisations. The film is free-standing and has that mean ε, and the sunlight is AM1.5G. The sphere is far smaller than the wavelength, and a value for a range is a mean over photon energy.", "r²SCAN+rVV10 puts the filled d bands of Cu too high, so any transitions from them begin too low, in a true metal by some tenths of an eV. These are the figures of the magnetic order that is given, and can change much with that order. The plasma energy and colour can be far off if the moments are false. Local fields would change ε most for light polarised perpendicular to its layers.", "The lowest plasmon is taken as the first energy at which ε₁ rises through zero with an ε₂ under 2, or under 5 if that zero is sharp. The strongest peak of energy loss can lie far higher. Over 8 eV ε₁ often grazes zero, so the plasmon can be many eV wide, and another zero could have counted. Its energy hasn't been tested against measurement."], "caution": "The crystal's structure or ground state is in some doubt; see the notes after the results.", "values": {"unscreened_plasma_energy_of_free_electrons_eV": 3.16, "least_unscreened_plasma_energy_over_polarisations_eV": 2.14, "polarisation_of_plasmon_and_onset": "across c", "lowest_plasmon_eV": 8.83, "interband_onset_eV": null, "reflectance_percent": {"450 nm": 58, "550 nm": 68, "633 nm": 69, "650 nm": 69}, "permittivity_at_633_nm": {"ε1": -10, "ε2": 8.9}, "interband_ε2": {"0.5 eV": 60, "0.75 eV": 43, "1 eV": 31, "1.25 eV": 25, "1.5 eV": 20, "2 eV": 8.3, "3 eV": 3.2, "5 eV": 3.9}, "plasmonic_quality_−ε1/ε2_at_633_nm": 1.1, "colour_CIELAB": {"L*": 86, "a*": -3, "b*": 9, "C*": 9}, "sunlight_absorbed_by_an_opaque_piece_percent": 35, "daylight_through_a_10_nm_film_percent": 50, "width_of_hyperbolic_range_eV": 0.0, "absorption_of_a_small_sphere_in_water_um2_per_um3": {"400 to 700 nm": 51, "700 to 1350 nm": 5.6}, "mean_interband_ε2_from_800_to_2500_nm": 34}, "structure": {"cell": {"a": 4.349, "c": 23.968}, "sites": [["Ba", "3a", 0, 0, 0], ["Ca", "3a", 0, 0, 0.1774], ["Cu", "3a", 0, 0, 0.4342], ["Al", "3a", 0, 0, 0.7651]], "relaxed_in": "r²SCAN+rVV10", "starting_structure": "a calculated one from the Alexandria database"}, "ground_state": {"method": "r²SCAN+rVV10", "program": "dft", "energy_above_hull_meV_per_atom": 96, "magnetic_order": "ferromagnetic", "kind_of_order_is_decided_in_this_method": false}, "notes_on_the_results": {"notes": ["The free electrons' plasma energy is 3.16 eV (3.6 across c and 2.1 along c). The plasmon is given for light polarised across c, where the crystal conducts best. That polarisation's ε₁ first rises through zero at 3.49 eV, but with an ε₂ of 2.6 that is too damped to count as a plasmon. With such a loss a zero counts only if its width is under a fifth of its energy, and this one's width is 1.18 eV. The lowest zero that is sharp, or has little loss, is the plasmon at 8.83 eV.", "Up to 8 eV, the mean ε₂ of the transitions between bands has a local peak of 4.7 at 4.1 eV. For light polarised across c, the ε₂ of the transitions between bands is already over 1 at 0.3 eV, the lowest energy that is looked at, so no onset is given. A clear window, in which it stays under 1 just above the plasmon, is looked for only where the plasmon lies under 5 eV.", "At 633 nm, by axis, ε is −13 + 8.6i across c and −5.1 + 9.4i along c. Depending on the polarisation, it reflects 75% across c and 55% along c, a contrast of 20 points.", "Between 0.5 and 5 eV, a small sphere of it in water absorbs with its most prominent peak at 2.85 eV, where its cross-section for each volume is 114 μm² per μm³ and ε is −3.4 + 2.0i for the polarisation that absorbs most. The sphere's plasmon needs ε₁ near −3.5 and a small ε₂.", "From 0.3 eV, the lowest energy that is looked at, to 0.72 eV, ε₁ is negative for one polarisation and positive for another, and that is the widest of several such stretches. But to count as hyperbolic it has to be larger in size than ε₂ in both, and no such range is 0.05 eV wide. Within that stretch it comes nearest at 0.39 eV, where ε is −33 + 90i across c and 8.2 + 52i along c.", "The remaining notes are on the crystal's structure and ground state.", "The magnetic order is undecided, since no order with opposed spins was tried. DFT often gives a metal weak moments that the real one lacks, so this one's may not be real."]}, "run_times": {"this_property": ["r²SCAN+rVV10 single point with independent-particle optics (4 atoms, 1,728 k-points, 68 bands, k·p interpolation between the k-points, spin-polarised): 3.4 min on 16 vCPUs (Intel Xeon)."]}}